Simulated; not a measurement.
{"formula": "GaAs", "crystal": "GaAs", "space_group": "F-43m", "property": "how much a point defect lowers the lattice thermal conductivity", "of": {"defect": "Cl on As's site", "site": "4c (0.25, 0.25, 0.25)", "charge": 2, "unpaired_electrons": 0, "guest's_distance_from_that_site_in_r²SCAN_Å": 0.0, "masses_amu": {"Cl": 35.4, "As": 74.9}, "1e20_per_cm3_as_percent_of_the_atoms": 0.23}, "series": ["Defects on As's site in GaAs, at a charge of +2, as scatterers of heat", "Cl on As's site in GaAs, at each charge, as a scatterer of heat", "Cl on As's site in different crystals, at a charge of +2, as a scatterer of heat"], "method": {"programs": "VASP 6.6.1 for the forces, phono3py 4.13 for three-phonon scattering and the Boltzmann equation, FourPhonon 1.3 for four-phonon scattering, and our own scripts for the sum over the three lowest branches, isotope scattering (by Tamura's formula), relaxations, force constants and T-matrix", "steps": ["The defect's spin and starting structure were taken from a separate search of ours in VASP, among several structures. By that search's energies in r²SCAN, set against HSE06's band edges, this is its stable charge for Fermi levels from 0 to 1.03 eV above the valence-band top, in a gap of 1.36 eV.", "It was relaxed in r²SCAN in supercells of 64 and 216 sites, and from r²SCAN's structure in HSE06 and in PBEsol in 64, each at that method's own lattice constants, in a uniform background charge. Since one k-point can distort a defect in the small supercell, r²SCAN relaxed it there with 4 symmetric ones, and the force that one alone then leaves was taken out of the other two methods' relaxations. Its distances and stretching constants are given for the large supercell in r²SCAN, and for the small one in the other two.", "In each of those, force constants were calculated for the guest and its first neighbours, and for any far-moved or spin-bearing atoms and their neighbours, by moves of ±0.02 Å, with symmetry used for equivalent atoms. In r²SCAN's small supercell that was done for the nearest 17 atoms, out to about the second neighbours, and every method takes the outer ones' part from there. HSE06 and PBEsol take the change from the small supercell to the large one from r²SCAN. Further out, to about 11 Å, the change in the force constants comes from the defect's strain and the pure crystal's third-order constants.", "Each phonon's rate of scattering is the T-matrix's, which holds to all orders for one defect in an endless crystal (after Mingo and others, 2010). It's averaged over the defect's orientations, multiplied by the concentration, and added to the phonon's other rates. A rate that is given for a frequency is a weighted mean over the phonons within about 12% of it, each scaled to it as the fourth power (or within about 20% and as the square, for the pure crystal's). So near a sharp resonance it can be far from the rate at that very frequency. Mass and bonds interfere, so their separate parts don't add up to the whole. A resonance here is a frequency at which one scattering channel's phase shift rises through an odd multiple of π/2, where that channel scatters as strongly as it can. It may be sharp or very broad, and is counted only if the shift goes on by at least 0.1π before it falls back. The shifts are found with the crystal's spectrum smoothed over about 0.2% of its highest frequency, so a resonance that needs a sharper feature of that spectrum, such as a flat band's edge, isn't counted. In 200 tests on coarser grids of frequencies and wavevectors, 96% gave the same result within 3%. In the others the lowest resonance moved by up to 60%, or was found on only one grid.", "The pure crystal was relaxed in each method, at 0 K and with no thermal expansion. HSE06's was relaxed in r²SCAN with the hybrid's change in the forces and stress added, as found in a supercell of 64 atoms.", "Its harmonic force constants come from moving each atom by ±0.02 Å, in r²SCAN in a supercell of 216 atoms. HSE06's and PBEsol's are those, plus the method's own difference from r²SCAN in 64 atoms. Each supercell has one k-point, away from Γ, and a cutoff of 420 eV. The host's Ga has its d shell in the PAW core. The dipoles' long-range part has VASP's Born charges in PBEsol, and the electronic permittivity in r²SCAN from our DFT code. It's multiplied by 1.01 in HSE06 and 0.88 in PBEsol, as fitted to their distant force constants.", "Its third- and fourth-order constants were fitted to the forces in small, randomly shaken supercells, in r²SCAN and in PBEsol. HSE06 has no fit of its own. It takes r²SCAN's, with the third order multiplied by 1.03, the ratio of the two methods' cubic forces in one shaken supercell.", "The conductivity is the lattice's alone, with three-phonon, four-phonon and natural isotope scattering, and is a mean over directions unless one is named. Relaxation times were summed over a mesh of 29,791 wavevectors, except in the three lowest branches, which our own script summed over 6,000 distinct ones that crowd towards Γ. There the three- and four-phonon rates are interpolated, with the three-phonon ones near Γ calculated on meshes two and four times as fine. For longer waves than were calculated, both are taken to fall as the square of the frequency. What the full solution of the Boltzmann equation adds to the relaxation times' result was taken from a mesh of 9,261 wavevectors, and the tunnelling between branches was added."], "known_error": "This method missed our pass mark against measurements at 300 K. For 11 impurities that give few free carriers, r²SCAN's added thermal resistivity is typically off by a factor of 1.6, either way, where the mark was 1.5. The worst three are off by 2.5 to 3, and the conductivity itself typically by 22%. Of 21 pairs of their samples that differ clearly, 15 are in the right order. A twelfth impurity gave no result. It's much worse for dopants that give free carriers. For five in Si, 3C-SiC and GaN, the measured added resistivity is typically four times r²SCAN's, and can be far more, probably because the carriers' own scattering is left out. So these values aren't those of a crystal with that many free carriers. The change in the force constants is cut off beyond the nearest atoms, in every method alike. Against r²SCAN's own forces for a frozen sound wave, on ten dopants, that put the bonds' part of the scattering off by about 10% in the middle of the acoustic band, and by a typical factor of 1.5 (2.7 at worst) at the lowest frequencies tested, either way. Against published calculations of 12 defects, r²SCAN's added resistivity is within 40% for nine. For three shallow dopants it's about two to four times smaller than theirs, which we haven't explained."}, "results": {"r²SCAN": {"mean_conductivity_at_300_K_without_free_carriers_W_per_m_K": {"pure": 43.2, "1e17 per cm³": 43.0, "1e18 per cm³": 41.9, "1e19 per cm³": 35.5, "1e20 per cm³": 20.2, "1e21 per cm³": 7.74}, "defects_per_cm3_that_lower_it_by": {"a tenth": 4.4e+18, "half": 8.2e+19}, "with_1e20_defects_per_cm3": {"fall_at_300_K_percent": 53, "added_thermal_resistivity_at_300_K_m_K_per_kW": 26, "conductivity_at_300_K_with_part_of_the_scattering_W_per_m_K": {"the change of mass alone": 39.8, "the change of the bonds alone": 21.7}, "other_conductivities_W_per_m_K": {"at 200 K": {"pure": 70.5, "with_defects": 27.0}, "at 400 K": {"pure": 30.7, "with_defects": 16.3}, "at 600 K": {"pure": 19.0, "with_defects": 11.7}, "with boundaries that limit free paths to 20 nm, at 300 K": {"pure": 7.19, "with_defects": 5.31}, "with boundaries that limit free paths to 100 nm, at 300 K": {"pure": 16.6, "with_defects": 9.24}, "with boundaries that limit free paths to 1000 nm, at 300 K": {"pure": 31.2, "with_defects": 13.6}}, "below_which_half_of_the_heat_is_carried_by_relaxation_times_at_300_K": {"frequency_THz": {"pure": 1.8}, "free_path_nm": {"pure": 190}}, "mean_scattering_rates_of_phonons_at_300_K_per_ns": {"0.5 THz": {"by_the_defects": 0.18, "by_their_mass_alone": 0.0034, "by_their_bonds_alone": 0.18, "in_the_pure_crystal": 2.2}, "1 THz": {"by_the_defects": 4.8, "by_their_mass_alone": 0.06, "by_their_bonds_alone": 5.4, "in_the_pure_crystal": 4.8}, "1.5 THz": {"by_the_defects": 120, "by_their_mass_alone": 0.38, "by_their_bonds_alone": 190, "in_the_pure_crystal": 9.0}, "2 THz": {"by_the_defects": 39, "by_their_mass_alone": 2.2, "by_their_bonds_alone": 25, "in_the_pure_crystal": 30}, "3 THz": {"by_the_defects": 78, "by_their_mass_alone": 8.2, "by_their_bonds_alone": 28, "in_the_pure_crystal": 49}, "4 THz": {"by_the_defects": 130, "by_their_mass_alone": 2.7, "by_their_bonds_alone": 120, "in_the_pure_crystal": 85}}}, "lowest_resonance": {"frequency_THz": 1.6}, "the_guest's_neighbours": [{"to": "4 Ga", "distance_Å": 2.74, "stretching_constant_eV_per_Å2": -0.6}], "As's_neighbours_in_the_pure_crystal": [{"to": "4 Ga", "distance_Å": 2.46, "stretching_constant_eV_per_Å2": 5.9}], "principal_stiffnesses_against_moving_that_atom_alone_eV_per_Å2": {"Cl": [1.7, 1.7, 1.7], "As in the pure crystal": [11.4, 11.4, 11.4]}}, "HSE06": {"mean_conductivity_at_300_K_without_free_carriers_W_per_m_K": {"pure": 46.9, "1e17 per cm³": 46.7, "1e18 per cm³": 44.9, "1e19 per cm³": 37.1, "1e20 per cm³": 20.4, "1e21 per cm³": 7.46}, "defects_per_cm3_that_lower_it_by": {"a tenth": 3.1e+18, "half": 6.8e+19}, "with_1e20_defects_per_cm3": {"fall_at_300_K_percent": 56, "added_thermal_resistivity_at_300_K_m_K_per_kW": 28, "conductivity_at_300_K_with_part_of_the_scattering_W_per_m_K": {"the change of mass alone": 43.1, "the change of the bonds alone": 22.5}, "other_conductivities_W_per_m_K": {"at 200 K": {"pure": 76.5, "with_defects": 27.1}, "at 400 K": {"pure": 33.4, "with_defects": 16.6}, "at 600 K": {"pure": 20.8, "with_defects": 12.1}, "with boundaries that limit free paths to 20 nm, at 300 K": {"pure": 7.42, "with_defects": 5.54}, "with boundaries that limit free paths to 100 nm, at 300 K": {"pure": 17.3, "with_defects": 9.72}, "with boundaries that limit free paths to 1000 nm, at 300 K": {"pure": 33.3, "with_defects": 13.9}}, "below_which_half_of_the_heat_is_carried_by_relaxation_times_at_300_K": {"frequency_THz": {"pure": 1.8}, "free_path_nm": {"pure": 220}}, "mean_scattering_rates_of_phonons_at_300_K_per_ns": {"0.5 THz": {"by_the_defects": 0.28, "by_their_mass_alone": 0.0033, "by_their_bonds_alone": 0.29, "in_the_pure_crystal": 1.9}, "1 THz": {"by_the_defects": 10, "by_their_mass_alone": 0.057, "by_their_bonds_alone": 14, "in_the_pure_crystal": 4.4}, "1.5 THz": {"by_the_defects": 230, "by_their_mass_alone": 0.35, "by_their_bonds_alone": 66, "in_the_pure_crystal": 7.9}, "2 THz": {"by_the_defects": 25, "by_their_mass_alone": 2.0, "by_their_bonds_alone": 20, "in_the_pure_crystal": 27}, "3 THz": {"by_the_defects": 77, "by_their_mass_alone": 8.7, "by_their_bonds_alone": 30, "in_the_pure_crystal": 50}, "4 THz": {"by_the_defects": 140, "by_their_mass_alone": 2.6, "by_their_bonds_alone": 130, "in_the_pure_crystal": 70}}}, "lowest_resonance": {"frequency_THz": 1.4}, "the_guest's_neighbours": [{"to": "4 Ga", "distance_Å": 2.73, "stretching_constant_eV_per_Å2": -0.7}], "As's_neighbours_in_the_pure_crystal": [{"to": "4 Ga", "distance_Å": 2.45, "stretching_constant_eV_per_Å2": 6.1}], "principal_stiffnesses_against_moving_that_atom_alone_eV_per_Å2": {"Cl": [1.6, 1.6, 1.6], "As in the pure crystal": [11.9, 11.9, 11.9]}}, "PBEsol": {"mean_conductivity_at_300_K_without_free_carriers_W_per_m_K": {"pure": 36.9, "1e17 per cm³": 36.9, "1e18 per cm³": 36.2, "1e19 per cm³": 31.6, "1e20 per cm³": 19.2, "1e21 per cm³": 7.97}, "defects_per_cm3_that_lower_it_by": {"a tenth": 6.1e+18, "half": 1.1e+20}, "with_1e20_defects_per_cm3": {"fall_at_300_K_percent": 48, "added_thermal_resistivity_at_300_K_m_K_per_kW": 25, "conductivity_at_300_K_with_part_of_the_scattering_W_per_m_K": {"the change of mass alone": 34.5, "the change of the bonds alone": 19.7}, "other_conductivities_W_per_m_K": {"at 200 K": {"pure": 61.0, "with_defects": 26.4}, "at 400 K": {"pure": 26.2, "with_defects": 15.3}, "at 600 K": {"pure": 16.1, "with_defects": 10.8}, "with boundaries that limit free paths to 20 nm, at 300 K": {"pure": 6.14, "with_defects": 4.63}, "with boundaries that limit free paths to 100 nm, at 300 K": {"pure": 13.6, "with_defects": 7.99}, "with boundaries that limit free paths to 1000 nm, at 300 K": {"pure": 25.8, "with_defects": 12.4}}, "below_which_half_of_the_heat_is_carried_by_relaxation_times_at_300_K": {"frequency_THz": {"pure": 1.6}, "free_path_nm": {"pure": 250}}, "mean_scattering_rates_of_phonons_at_300_K_per_ns": {"0.5 THz": {"by_the_defects": 0.15, "by_their_mass_alone": 0.0042, "by_their_bonds_alone": 0.15, "in_the_pure_crystal": 1.9}, "1 THz": {"by_the_defects": 3.5, "by_their_mass_alone": 0.077, "by_their_bonds_alone": 3.5, "in_the_pure_crystal": 5.0}, "1.5 THz": {"by_the_defects": 50, "by_their_mass_alone": 0.56, "by_their_bonds_alone": 70, "in_the_pure_crystal": 11}, "2 THz": {"by_the_defects": 48, "by_their_mass_alone": 3.3, "by_their_bonds_alone": 32, "in_the_pure_crystal": 44}, "3 THz": {"by_the_defects": 67, "by_their_mass_alone": 10, "by_their_bonds_alone": 25, "in_the_pure_crystal": 70}, "4 THz": {"by_the_defects": 110, "by_their_mass_alone": 2.9, "by_their_bonds_alone": 110, "in_the_pure_crystal": 130}}}, "lowest_resonance": {"frequency_THz": 1.7}, "the_guest's_neighbours": [{"to": "4 Ga", "distance_Å": 2.71, "stretching_constant_eV_per_Å2": -0.4}], "As's_neighbours_in_the_pure_crystal": [{"to": "4 Ga", "distance_Å": 2.46, "stretching_constant_eV_per_Å2": 5.9}], "principal_stiffnesses_against_moving_that_atom_alone_eV_per_Å2": {"Cl": [1.7, 1.7, 1.7], "As in the pure crystal": [10.9, 10.9, 10.9]}}}, "agreement": "At 300 K, 1e20 of these defects per cm³ lower the mean conductivity by 53% in r²SCAN, 56% in HSE06 and 48% in PBEsol. So the methods agree closely on the added resistivity, whose largest value is 1.10 times the smallest. Beside that of the As that it replaces, the guest's mean stiffness is 85% lower in r²SCAN, 86% lower in HSE06 and 85% lower in PBEsol. In every method the change of the bonds alone scatters more than that of mass. The lowest resonance is at 1.6 THz in r²SCAN, 1.4 THz in HSE06 and 1.7 THz in PBEsol.", "structure": {"host": {"cell_in_Å": {"r²SCAN": {"a": 5.672}, "HSE06": {"a": 5.667}, "PBEsol": {"a": 5.683}}, "sites_in_r²SCAN": [["Ga", "4a", 0.0, 0.0, 0.0], ["As", "4c", 0.25, 0.25, 0.25]], "starting_structure": "a measured one from the Crystallography Open Database"}, "the_guest's_place_in_r²SCAN_as_fractions_of_the_cell": [0.25, 0.25, 0.25], "nearby_atoms_in_r²SCAN_in_Å_from_the_guest_with_x_along_a_and_y_in_the_plane_of_a_and_b": [["Cl", 0.0, 0.0, 0.0], ["Ga", -1.58, -1.58, -1.58], ["Ga", 1.58, 1.58, -1.58], ["Ga", 1.58, -1.58, 1.58], ["Ga", -1.58, 1.58, 1.58], ["As", 2.85, 2.85, 0.03], ["As", -2.85, -2.85, 0.03], ["As", -2.85, 0.03, -2.85], ["As", -0.03, 2.85, -2.85], ["As", 2.85, 0.03, 2.85], ["As", -0.03, -2.85, 2.85], ["As", 2.85, -2.85, -0.03], ["As", 0.03, -2.85, -2.85], ["As", 2.85, -0.03, -2.85], ["As", -2.85, 2.85, -0.03], ["As", -2.85, -0.03, 2.85], ["As", 0.03, 2.85, 2.85]]}, "notes": {"on all the methods": ["These values are for this defect alone, spread at random, with no clusters or precipitates. The higher concentrations may be far more than the crystal can dissolve.", "A charged defect comes with free carriers or with other defects that balance its charge, and their own scattering is left out, as is any heat that carriers conduct. For a shallow dopant, the free carriers can scatter more than the dopant does.", "The charge's pull on the ions is included only within the supercell. In 16 tests in r²SCAN, carrying it on to 11 Å by Coulomb's law typically raised the added resistivity by about 10% (from −4 to +21%), so it's probably a little low here, unless other charges screen that pull. The rates at the lowest frequencies typically rose by half, and at most nearly threefold, while some others fell. In 56 more tests it moved the lowest resonance by over 10% in about a tenth, and at most by a factor of two.", "Spin–orbit coupling is left out.", "In r²SCAN, the added resistivity at 1e20 per cm³ changes by 1.2% without the finest mesh of wavevectors, by relaxation times, and by 1.2% if the second neighbours' own force constants come from the strain alone.", "The pure crystal's own force constants and scattering rates were calculated once beforehand, in 113 core-hours, which the runs below leave out.", "VASP prints its BRMIX warning once in a charged cell's first, rough run, since that starts from neutral atoms' density. That one is harmless."], "on r²SCAN": ["One distortion of the atoms around the defect is nearly unstable, with 5% of its stiffness in the pure crystal. Small errors in the force constants then matter much, so these values are rough.", "Left free, it lost some of the symmetry of r²SCAN's structure in the small supercell, but gained under 1 meV by that. The single k-point lacks that symmetry too and is the likely cause, so it was relaxed again with the symmetry held, and that is the structure used."], "on HSE06": ["One distortion of the atoms around the defect is nearly unstable, with 3.6% of its stiffness in the pure crystal. Small errors in the force constants then matter much, so these values are rough."], "on PBEsol": ["Left free, it lost some of the symmetry of r²SCAN's structure in the small supercell, but gained under 1 meV by that. The single k-point lacks that symmetry too and is the likely cause, so it was relaxed again with the symmetry held, and that is the structure used."]}, "run_times": ["r²SCAN relaxation in VASP, 3 runs (64 to 216 atoms): 746 to 1,116 s each on 32 vCPUs (AMD EPYC, Intel Xeon).", "r²SCAN relaxation in VASP (64 atoms): 56 s on 16 vCPUs (AMD EPYC).", "r²SCAN force constants in VASP (64 atoms): 544 s on 16 vCPUs (Intel Xeon).", "the change in the force constants, and the supercell's stability, 4 runs: 1 to 2 s each on 4 vCPUs (AMD EPYC).", "r²SCAN force constants in VASP, 2 runs (216 atoms): 1,320 to 1,838 s each on 32 vCPUs (AMD EPYC).", "the change in the force constants, matched between the supercells, 3 runs: 1 s each on 4 vCPUs (Intel Xeon).", "the T-matrix, and the Boltzmann equation in phono3py, 3 runs: 283 to 381 s each on 16 vCPUs (AMD EPYC, Intel Xeon).", "the scattering's phase shifts, for any resonances, 3 runs: 70 to 81 s each on 16 vCPUs (AMD EPYC, Intel Xeon).", "HSE06 relaxation in VASP (64 atoms): 352 s on 16 vCPUs (AMD EPYC).", "HSE06 force constants in VASP (64 atoms): 1,326 s on 16 vCPUs (AMD EPYC).", "PBEsol relaxation in VASP, 2 runs (64 atoms): 55 to 130 s each on 16 vCPUs (AMD EPYC).", "PBEsol force constants in VASP (64 atoms): 242 s on 16 vCPUs (AMD EPYC)."]}